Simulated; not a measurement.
{"formula": "Ti3Al4C6", "space_group": "R-3m", "property": "surface energy and work function", "of": {"face": "(0 0 0 1)", "termination": "Al, with C at 0.35 Å beneath it as cut"}, "method": {"name": "r²SCAN on a slab", "program": "dft", "known_error": "In our r²SCAN tests, work functions were 0.2 eV too low on average and up to 0.7 (37 faces of 16 crystals), and five elements' mean surface energies within 21% of measurement; compounds' are untested."}, "notes": ["The surface stress is rough: in our test on one face of a metal, it went from 0.8 to 1.9 N/m with the mesh and the thickness.", "The cut breaks 22.4 Al–C (2.22 Å) bonds per nm², for the two new faces together.", "The slab is bare and stoichiometric. A learned potential (PET-OMat) chose its cut and starting positions, from which r²SCAN relaxed it. A reconstruction may have been missed, and no other thickness was tried."], "values": {"surface_energy_J_per_m2": 1.09, "work_function_eV": 3.79, "tensile_surface_stress_averaged_over_directions_N_per_m": 2.3, "outer_atoms_move_out_from_slab_middle_A": {"Al": -0.07}}, "structure": {"cell": {"a": 3.214, "c": 47.064}, "sites": [["Ti", "3a", 0, 0, 0], ["Ti", "6c", 0, 0, 0.385], ["Al", "6c", 0, 0, 0.1469], ["Al", "6c", 0, 0, 0.2351], ["C", "6c", 0, 0, 0.0789], ["C", "6c", 0, 0, 0.1939], ["C", "6c", 0, 0, 0.3073]], "relaxed_in": "r²SCAN", "starting_structure": "a guess, made by putting other elements into another crystal's structure, and relaxing or resizing it with learned potentials", "slab": {"atoms": 13, "thickness_A": 15.7, "surface_cell": {"a": 3.21, "b": 3.21, "gamma": 120.0}}}, "ground_state": {"method": "r²SCAN", "program": "dft", "energy_above_hull_meV_per_atom": 75, "magnetic_order": "none"}, "run_times": {"this_property": ["The learned potential PET-OMat, first guess at the structure, which DFT may not use (13 atoms): 9 s on 4 vCPUs (Intel Xeon).", "The learned potential PET-OMat, screening and relaxations of candidate slabs, 3 runs (at most 112 atoms): from 84 s (1 face) to 4.0 min (15 faces) on 16 vCPUs, summing to 6.9 min.", "r²SCAN relaxation in a fixed cell, 3 runs (cell with vacuum): from 5 s (13 atoms, 144 k-points, 4 steps) to 89 s (104 atoms, 18 k-points, 6 steps) on 16 vCPUs (Intel Xeon), summing to 2.3 min.", "r²SCAN single point (13 atoms, 289 k-points, cell with vacuum): 15 s on 4 vCPUs (Intel Xeon).", "r²SCAN single point, 5 runs: from 16 s (13 atoms, 1,445 k-points) to 1.9 min (104 atoms, 36 k-points, cell with vacuum) on 16 vCPUs (Intel Xeon), summing to 4.6 min.", "Together these used 3.7 vCPU-hours.", "These runs were for 3 cuts of its faces together."]}}